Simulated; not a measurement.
{"formula": "V5RhGa2", "space_group": "P-4m2", "property": "relaxed structure and formation energy", "method": {"name": "r²SCAN", "program": "dft", "known_error": "On alloys and other crystals with few anions or none in our tests, it missed measured formation enthalpies by 0.05 eV per atom and volumes by 1.5% on average. Its competing phases and elements may have used any of our builds. Put on one zero, their energies agreed within 0.13 meV per atom in nine of ten, but about one magnetic run in fifty ended in another state."}, "notes": ["A learned potential took the relaxation's first steps, and DFT finished it. No distortion of lower symmetry was looked for, except any that an order of spins or orbitals brings, so the crystal may be unstable against one.", "The hull is built from a list of measured and predicted phases of these elements, in the same method. Most of those were relaxed by a learned potential and then loosely by DFT, which in a few left the potential's cell as it was.", "In our tests the cohesive energies of 22 transition metals missed by 0.4 eV per atom on average, and a compound carries its elements' errors in proportion.", "The states at the Fermi level are averaged over about 0.1 eV.", "A label such as V1 counts that element's sites, in the structure's order.", "The formation energy is relative to bcc V, fcc Rh and α-Ga.", "Our list of phases has no other structure of this formula, so none was compared."], "structure": {"cell": {"a": 4.712, "c": 4.806}, "sites": [["V", "1a", 0, 0, 0], ["V", "4k", 0.254, 0.5, 0.246], ["Rh", "1d", 0, 0, 0.5], ["Ga", "2g", 0, 0.5, 0.755]], "relaxed_in": "r²SCAN", "before_relaxation": {"source": "a guess, made by putting other elements into another crystal's structure, and relaxing or resizing it with learned potentials", "space_group": "P-4m2", "cell": {"a": 4.715, "c": 4.809}, "sites": [["V", "1a", 0, 0, 0], ["V", "4k", 0.2519, 0.5, 0.249], ["Rh", "1d", 0, 0, 0.5], ["Ga", "2g", 0, 0.5, 0.7552]]}}, "values": {"formation_energy_eV_per_atom": -0.398, "energy_above_hull_meV_per_atom": 0, "cohesive_energy_eV_per_atom": 4.71, "band_gap_eV": 0.0, "states_at_fermi_level_per_eV_per_atom": 0.39, "unenhanced_sommerfeld_coefficient_mJ_per_K2_per_mol_of_atoms": 0.92, "density_g_per_cm3": 7.74, "volume_Å3_per_atom": 13.34, "magnetic_order": "none", "dimensions_of_bonding": 3, "is_polar": false, "nearest_neighbours_Å": {"V–V": 2.32, "V–Rh": 2.4, "V–Ga": 2.63}, "neighbours": {"V1": "2 Rh at 2.40 Å, 4 Ga at 2.63 Å and 8 V at 2.89 Å", "V2": "8 V (2 at 2.32 to 2.39 and 6 at 2.88 to 2.94 Å), 4 Ga (2 at 2.63, 1 at 2.65 and 1 at 2.72 Å) and 2 Rh at 2.91 Å", "Rh": "10 V (2 at 2.40 and 8 at 2.91 Å) and 4 Ga at 2.66 Å", "Ga": "10 V (6 at 2.63, 2 at 2.65 and 2 at 2.72 Å) and 2 Rh at 2.66 Å [icosahedron]"}, "lowest_mixture_of_other_formulas": [{"formula": "V3Ga", "space_group": "Fm-3m", "share_of_atoms": 0.667, "formation_energy_eV_per_atom": -0.278, "structure_is_from": "our own calculations"}, {"formula": "RhGa", "space_group": "Pm-3m", "share_of_atoms": 0.167, "formation_energy_eV_per_atom": -0.727, "structure_is_from": "the Materials Project"}, {"formula": "V3Rh", "space_group": "Pm-3n", "share_of_atoms": 0.167, "formation_energy_eV_per_atom": -0.365, "structure_is_from": "the Materials Project"}], "energy_above_that_mixture_meV_per_atom": -31}, "notes_on_the_results": {"notes": ["The relaxed crystal is itself among the listed phases, one built by analogy with a form of V₅CrGa₂.", "No lower state came from starting with parallel or opposed spins."]}, "run_times": {"relaxation_and_ground_state": ["The learned potential PET-OMat, first guess at the structure, which DFT may not use (8 atoms): 9 s on 4 vCPUs (AMD EPYC).", "r²SCAN single point, 10 runs: from 7 s (8 atoms, 288 k-points, light settings) to 29 s (8 atoms, 288 k-points, spin-polarised, light settings) on 4 vCPUs (AMD EPYC), summing to 3.2 min.", "r²SCAN single point (16 atoms, 144 k-points, spin-polarised, light settings): 15 s on 16 vCPUs (AMD EPYC).", "r²SCAN relaxation (8 atoms, 320 k-points, 5 steps): 15 s on 4 vCPUs (AMD EPYC).", "r²SCAN single point with band energies (8 atoms, 392 k-points, bands at 207 k-points): 20 s on 4 vCPUs (AMD EPYC).", "Together these used 20 vCPU-minutes."]}}